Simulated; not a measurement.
{"material": "amorphous Ge₀.₉Si₀.₁O₂ on 4H-SiC", "family": "amorphous insulators on GaN and silicon carbide", "design": {"channel": "4H-SiC", "host": "Ge", "guest": "Si", "share": 0.1, "nitrogen": 0}, "what": "one cell of amorphous Ge₀.₉Si₀.₁O₂", "formula": "Ge34O76Si4", "method": "Quenched from the melt with the learned potential PET-MAD, which also gave the vibrations, and relaxed with its cell in r²SCAN (our DFT code). The gap with vibrations is from one snapshot, so its difference from the gap at rest is noisy. A gap is at Γ. It passes over one filled level for every 20 anions, and up to as many empty ones that are spread over fewer than ten atoms. The optical permittivity is from r²SCAN in VASP.", "check_against_measurements": {"summary": "Barriers for holes were compared with 18 photoemission values from three groups, mostly of simple oxides on GaN. A change of insulator within one group's values was 0.63 eV off, against 1.03 eV for predicting no change, but among the metal oxides alone it was hardly better than predicting no change. Barriers for electrons failed the same check (1.6 eV off, no better than no change), and oxynitrides, the interface's own dipole and the other properties are unchecked.", "properties": {"barrier for holes": {"bar": "missed, with an error in a change of 0.63 eV, where 0.5 was allowed and predicting no change gives 1.03", "least_change_taken_as_resolved": "0.65 eV"}}, "failed": {"barrier for electrons": "an error in a change of 1.63 eV, against a bar of 0.50 and 1.60 for predicting no change"}}, "known_limit": "Against 12 measured cases on GaN and SiC, ten of this method's conduction edges were within about 0.8 eV, as often high as low. MgO's was about 3 eV too low, and that of an oxide of Al and Ti 1.5 eV too high. So a change in the barrier for electrons between insulators was no better than predicting none.", "caveats": ["By our own rule, a cell is partly crystallised if its cations' strongest Bragg peak is over half a perfect crystal's. Glassy ones have 0.15 to 0.4 of it, and some lie between.", "The hybrid's gaps of these glasses can miss those of real films by about 2 eV either way. Silica's is 9.9 eV against a measured 8.9 (Afanas'ev and Stesmans, 2000), and MgO's barriers on GaN are 2.3 eV for holes and 0.1 for electrons, against a measured 1.2 and 2.8 (Supardan and colleagues, 2019)."], "quench_ps": 14.7, "partly_crystallised": false, "density_g_cm3": 3.359, "optical_permittivity_zz": 2.445, "gap_ev": {"r2scan": 3.839, "hse06": 5.043, "dielectric_dependent_pbe0": 7.516, "dielectric_dependent_pbe0_with_vibrations": 7.36}, "cations": {"Ge": {"anions_around": 4.029, "median_bond_angstrom": 1.749}, "Si": {"anions_around": 4.0, "median_bond_angstrom": 1.625}}, "largest_force_left_ev_angstrom": 0.027, "structure_from_learned_potential": {"lattice_angstrom": [[12.339, 0.0, 0.0], [0.0, 12.339, 0.0], [0.0, 0.0, 12.339]], "sites_fractional": [["O", 0.3128, 0.9255, 0.1735], ["O", 0.2614, 0.4552, 0.8893], ["O", 0.618, 0.1698, 0.2709], ["O", 0.3674, 0.952, 0.5743], ["Ge", 0.307, 0.0617, 0.1367], ["Ge", 0.3739, 0.068, 0.4925], ["Ge", 0.7555, 0.2226, 0.6095], ["Ge", 0.5659, 0.4769, 0.0737], ["O", 0.6221, 0.0172, 0.6719], ["O", 0.2013, 0.563, 0.6432], ["O", 0.9768, 0.5603, 0.4979], ["Ge", 0.8101, 0.5258, 0.9956], ["O", 0.7974, 0.9152, 0.548], ["O", 0.0264, 0.2817, 0.1618], ["O", 0.1186, 0.7629, 0.9976], ["Si", 0.0468, 0.8612, 0.0517], ["Ge", 0.2548, 0.5024, 0.526], ["O", 0.2435, 0.3323, 0.0925], ["O", 0.1834, 0.553, 0.4148], ["Ge", 0.6325, 0.966, 0.9854], ["O", 0.2067, 0.3004, 0.3193], ["Ge", 0.3352, 0.9003, 0.3136], ["O", 0.4256, 0.1348, 0.1536], ["Ge", 0.4123, 0.9402, 0.8533], ["O", 0.7988, 0.6536, 0.0557], ["O", 0.986, 0.1552, 0.7112], ["Ge", 0.1636, 0.263, 0.1894], ["O", 0.792, 0.2846, 0.1552], ["O", 0.7035, 0.3465, 0.3568], ["O", 0.7307, 0.5446, 0.2497], ["O", 0.9193, 0.8432, 0.0426], ["O", 0.5746, 0.1623, 0.8316], ["O", 0.5749, 0.5253, 0.5914], ["Ge", 0.8517, 0.6221, 0.5222], ["O", 0.5416, 0.5362, 0.3718], ["O", 0.845, 0.7282, 0.4309], ["O", 0.2051, 0.8706, 0.3673], ["O", 0.4583, 0.846, 0.7631], ["O", 0.1051, 0.7318, 0.5559], ["Ge", 0.5537, 0.0809, 0.1843], ["Ge", 0.1002, 0.2043, 0.7843], ["Ge", 0.4388, 0.1927, 0.8087], ["O", 0.6918, 0.8506, 0.0391], ["O", 0.3836, 0.0619, 0.789], ["O", 0.9127, 0.427, 0.2966], ["O", 0.0735, 0.9703, 0.9803], ["O", 0.8399, 0.5429, 0.8568], ["O", 0.5745, 0.9369, 0.4718], ["Ge", 0.2125, 0.7489, 0.8945], ["O", 0.6343, 0.0801, 0.0668], ["Ge", 0.189, 0.012, 0.9152], ["Ge", 0.3737, 0.5432, 0.8897], ["O", 0.5451, 0.948, 0.2264], ["O", 0.4606, 0.478, 0.9789], ["O", 0.052, 0.7091, 0.3255], ["O", 0.492, 0.9375, 0.9676], ["O", 0.4258, 0.5701, 0.7609], ["Ge", 0.6698, 0.2935, 0.2296], ["Ge", 0.2549, 0.3271, 0.951], ["O", 0.6838, 0.4636, 0.9971], ["Si", 0.6673, 0.0846, 0.7763], ["Ge", 0.7855, 0.4616, 0.3516], ["O", 0.2558, 0.1454, 0.5123], ["Ge", 0.8369, 0.8696, 0.4175], ["O", 0.3005, 0.7551, 0.6355], ["O", 0.3837, 0.555, 0.5128], ["O", 0.1065, 0.3147, 0.6912], ["Ge", 0.0753, 0.8486, 0.3131], ["O", 0.1444, 0.7219, 0.7747], ["O", 0.5187, 0.7352, 0.5982], ["O", 0.1888, 0.1232, 0.1848], ["Ge", 0.9992, 0.2581, 0.6092], ["Ge", 0.7801, 0.6496, 0.7833], ["O", 0.4782, 0.3674, 0.4812], ["O", 0.3662, 0.0343, 0.3561], ["Ge", 0.6066, 0.6122, 0.273], ["O", 0.1665, 0.0775, 0.7945], ["O", 0.6358, 0.7404, 0.3141], ["O", 0.6386, 0.6384, 0.7825], ["O", 0.079, 0.8803, 0.1757], ["Ge", 0.5072, 0.2706, 0.5778], ["Ge", 0.0791, 0.6423, 0.4458], ["Si", 0.188, 0.6943, 0.6515], ["Ge", 0.8047, 0.7798, 0.9934], ["Ge", 0.1942, 0.2599, 0.4547], ["Ge", 0.588, 0.8721, 0.3408], ["O", 0.2698, 0.8892, 0.8802], ["O", 0.4906, 0.1439, 0.5176], ["O", 0.7675, 0.1588, 0.7367], ["O", 0.44, 0.8179, 0.3553], ["Ge", 0.9109, 0.3621, 0.1691], ["O", 0.2538, 0.3633, 0.5301], ["O", 0.9678, 0.9154, 0.3778], ["Ge", 0.6818, 0.9985, 0.5422], ["O", 0.767, 0.5179, 0.479], ["O", 0.7361, 0.1266, 0.5068], ["O", 0.7033, 0.9976, 0.8677], ["O", 0.9132, 0.4511, 0.0573], ["O", 0.812, 0.7697, 0.8521], ["Ge", 0.4177, 0.8313, 0.626], ["O", 0.8345, 0.6598, 0.6554], ["O", 0.3212, 0.6703, 0.9335], ["O", 0.0547, 0.2428, 0.48], ["O", 0.4224, 0.2731, 0.6934], ["Si", 0.4984, 0.4974, 0.487], ["O", 0.3747, 0.259, 0.9146], ["O", 0.5661, 0.362, 0.1581], ["Ge", 0.5364, 0.6219, 0.6864], ["O", 0.5417, 0.5958, 0.1477], ["O", 0.6381, 0.2992, 0.6217], ["O", 0.8678, 0.3064, 0.5867], ["O", 0.1337, 0.2602, 0.911], ["O", 0.735, 0.9183, 0.3334], ["O", 0.289, 0.068, 0.9944]]}, "structure_after_r2scan": {"lattice_angstrom": [[12.56, 0.151, -0.06], [0.151, 12.503, 0.304], [-0.06, 0.304, 11.965]], "sites_fractional": [["O", 0.3133, 0.922, 0.1951], ["O", 0.2707, 0.4515, 0.8872], ["O", 0.6195, 0.1693, 0.268], ["O", 0.3678, 0.9604, 0.5901], ["Ge", 0.3056, 0.0569, 0.1464], ["Ge", 0.3641, 0.0757, 0.505], ["Ge", 0.7517, 0.2174, 0.6011], ["Ge", 0.5728, 0.4886, 0.0746], ["O", 0.6298, 0.0134, 0.6863], ["O", 0.2037, 0.5672, 0.6416], ["O", 0.9713, 0.5632, 0.4955], ["Ge", 0.8213, 0.5341, 0.0017], ["O", 0.8047, 0.912, 0.5549], ["O", 0.0275, 0.2782, 0.1765], ["O", 0.133, 0.7719, 0.9982], ["Si", 0.0533, 0.8704, 0.0327], ["Ge", 0.25, 0.5075, 0.5216], ["O", 0.2436, 0.3291, 0.0936], ["O", 0.1734, 0.5596, 0.4079], ["Ge", 0.6351, 0.9522, 0.9899], ["O", 0.2146, 0.2954, 0.3209], ["Ge", 0.3131, 0.9079, 0.3431], ["O", 0.4181, 0.1342, 0.1639], ["Ge", 0.431, 0.9207, 0.824], ["O", 0.8335, 0.6585, 0.0611], ["O", 0.9931, 0.1523, 0.7154], ["Ge", 0.1651, 0.2588, 0.1919], ["O", 0.7963, 0.282, 0.1637], ["O", 0.7019, 0.3467, 0.3628], ["O", 0.7325, 0.5587, 0.2585], ["O", 0.9309, 0.8529, 0.0016], ["O", 0.5806, 0.1597, 0.8375], ["O", 0.559, 0.5084, 0.5948], ["Ge", 0.8474, 0.6217, 0.5218], ["O", 0.5439, 0.5326, 0.3687], ["O", 0.8346, 0.7303, 0.425], ["O", 0.1805, 0.8819, 0.3768], ["O", 0.4605, 0.8276, 0.731], ["O", 0.0937, 0.7308, 0.5528], ["Ge", 0.5457, 0.0823, 0.1916], ["Ge", 0.1058, 0.2081, 0.7827], ["Ge", 0.4447, 0.1841, 0.8133], ["O", 0.7088, 0.8472, 0.0564], ["O", 0.3979, 0.0548, 0.7931], ["O", 0.9058, 0.4236, 0.306], ["O", 0.0909, 0.9751, 0.9569], ["O", 0.8437, 0.5509, 0.8572], ["O", 0.5893, 0.9252, 0.4833], ["Ge", 0.2224, 0.7529, 0.8911], ["O", 0.6157, 0.0627, 0.0696], ["Ge", 0.2132, 0.0106, 0.9028], ["Ge", 0.3747, 0.5427, 0.8892], ["O", 0.5312, 0.955, 0.2557], ["O", 0.469, 0.4802, 0.9787], ["O", 0.0407, 0.7189, 0.3168], ["O", 0.5118, 0.9058, 0.9435], ["O", 0.4186, 0.5754, 0.7555], ["Ge", 0.6735, 0.2929, 0.2332], ["Ge", 0.2614, 0.3224, 0.9493], ["O", 0.6923, 0.487, 0.0036], ["Si", 0.6754, 0.0853, 0.7869], ["Ge", 0.7807, 0.4606, 0.3589], ["O", 0.2554, 0.1586, 0.5356], ["Ge", 0.8426, 0.8696, 0.4227], ["O", 0.2928, 0.7581, 0.6134], ["O", 0.3758, 0.5531, 0.4936], ["O", 0.0903, 0.322, 0.6871], ["Ge", 0.0644, 0.8562, 0.3049], ["O", 0.152, 0.7256, 0.7714], ["O", 0.5129, 0.7192, 0.5746], ["O", 0.1865, 0.1206, 0.1833], ["Ge", 0.9928, 0.2559, 0.606], ["Ge", 0.7689, 0.6507, 0.7813], ["O", 0.4675, 0.3647, 0.4727], ["O", 0.3392, 0.0431, 0.3672], ["Ge", 0.6059, 0.6193, 0.2756], ["O", 0.1924, 0.0945, 0.7851], ["O", 0.5997, 0.7459, 0.3239], ["O", 0.6336, 0.6255, 0.775], ["O", 0.0666, 0.8933, 0.1634], ["Ge", 0.5041, 0.2653, 0.5714], ["Ge", 0.0702, 0.6462, 0.4414], ["Si", 0.1877, 0.6972, 0.6444], ["Ge", 0.8147, 0.7826, 0.9901], ["Ge", 0.1919, 0.267, 0.4625], ["Ge", 0.6134, 0.8795, 0.3475], ["O", 0.2856, 0.886, 0.8671], ["O", 0.4856, 0.1423, 0.5118], ["O", 0.7699, 0.1574, 0.7363], ["O", 0.4009, 0.8253, 0.4213], ["Ge", 0.9123, 0.3571, 0.1795], ["O", 0.245, 0.3705, 0.5348], ["O", 0.9622, 0.9213, 0.3757], ["Ge", 0.6877, 0.9926, 0.5562], ["O", 0.7657, 0.5168, 0.4883], ["O", 0.7337, 0.1177, 0.5048], ["O", 0.7186, 0.0022, 0.8851], ["O", 0.9171, 0.4467, 0.0623], ["O", 0.7819, 0.7709, 0.849], ["Ge", 0.4108, 0.8224, 0.5781], ["O", 0.8277, 0.6692, 0.6522], ["O", 0.3221, 0.6643, 0.9385], ["O", 0.0544, 0.2449, 0.4766], ["O", 0.4263, 0.2669, 0.6928], ["Si", 0.4893, 0.4917, 0.4825], ["O", 0.3782, 0.2494, 0.9179], ["O", 0.5749, 0.3699, 0.1592], ["Ge", 0.5298, 0.6166, 0.6779], ["O", 0.547, 0.6071, 0.1439], ["O", 0.6348, 0.2918, 0.6089], ["O", 0.8618, 0.2966, 0.5719], ["O", 0.1412, 0.2622, 0.91], ["O", 0.7459, 0.9161, 0.3238], ["O", 0.3009, 0.0543, 0.0002]]}, "run_times": ["r²SCAN and HSE06 on the channel's crystal in our DFT code (8 atoms): 8 s on 16 vCPUs (Intel Xeon).", "melt, quench and vibrations of the glass with PET-MAD, 6 runs (114 atoms): 1,705 to 5,040 s each on 4 vCPUs (AMD EPYC, Intel Xeon).", "r²SCAN relaxation of the glass in our DFT code, 6 runs (114 atoms): 172 to 354 s each on 16 vCPUs (AMD EPYC, Intel Xeon).", "levels of the glass in our DFT code, once with HSE06 and twice with dielectric-dependent PBE0, 6 runs (114 atoms): 438 to 730 s each on 16 vCPUs (AMD EPYC, Intel Xeon).", "melt and quench of the insulator on the channel with PET-MAD, 10 runs (288 atoms): 1,258 to 2,135 s each on 16 vCPUs (AMD EPYC).", "r²SCAN relaxation of the stack in our DFT code, 10 runs (384 atoms): 231 to 1,020 s each on 16 vCPUs (Intel Xeon)."]}